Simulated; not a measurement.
{"material": "amorphous SiO₂/largely crystalline HfO₂ with an oxide layer of 75% Y and 25% Rb", "family": "dipole layers between amorphous silica and largely crystalline hafnia", "design": {"dopant": "Y", "codopant": "Rb", "share": 25}, "added_cations_1e14_per_cm2": {"Rb": 1.81, "Y": 5.44}, "method": "Learned potentials made this structure. NEP89 quenched the two films, and PET-MAD relaxed them, and then, with every mass set to 25 u, melted the middle of the stack at 5000 K, held it at 3200 K for 4.5 ps, cooled it to 1400 K in 9 ps and then to 100 K, and relaxed it. r²SCAN at 500 eV (PAW, Γ point, dipole correction) then relaxed it for up to 12 steps, towards 0.12 eV/Å. Atoms tagged 0 stayed where the potentials put them, and those tagged 2 moved as one body. The undoped stacks' and crystalline oxides' values were calculated beforehand in the DFT code, with the same PAW files. A threshold shift is the vacuum step of a blank, which is the same stack with a layer of HfO₂, less this stack's.", "check_against_measurements": "This method missed its check: for six elements, differences between mean shifts were 0.32 V off, where 0.25 was allowed and predicting no change gives 0.44. That supports a large change's direction, and not its size. The other quantities are unchecked. No measured shift was compared for Rb. Measured with Y alone, in other stacks: −0.14 V for 0.1 nm of its oxide, and −0.22 V for 0.7 nm (Zheng et al., IEEE Transactions on Electron Devices, 2022).", "limits": "There is no silicon channel, gate metal or fixed charge, and the layer was put at the interface by hand. The potentials have no explicit long-range electrostatics. PET-MAD's energies favour large dipoles more than r²SCAN's do, so it probably exaggerates differences between layers. The slab's free faces can set its gap. The melt's height is fixed by an assumed volume for each oxide, which the added thickness mostly repeats.", "note": "This is one small glass. Its step scatters from glass to glass by 0.6 to 1.2 V, depending on the layer, so only the mean of many is a prediction. A state's shares are as the DFT code divides it among the atoms, and another division would give other shares.", "zero_of_the_shifts": "The blank only adds HfO₂ to HfO₂, which should shift nothing, yet its vacuum step lies 0.26 ± 0.05 V from that of the stack with no layer, for an unknown cause. So the zero of these shifts is unsure by about that much, and those from the blank were mostly more negative than the measured ones.", "threshold_shift_of_all_cells_V": {"mean": -1.014, "standard_error": 0.09, "cells": 125, "mean_from_the_stack_with_no_layer": -0.749}, "r2SCAN": {"vacuum_step_hafnia_less_silica_eV": -2.019, "slab_gap_eV": 3.694, "highest_filled_state_shares": {"O": 0.94, "Si": 0.03, "Hf": 0.01, "Y": 0.02, "Rb": 0.01}, "lowest_empty_state_shares": {"O": 0.39, "Si": 0.0, "Hf": 0.61, "Y": 0.0, "Rb": 0.0}, "threshold_shift_V": 0.499, "largest_force_left_eV_per_angstrom": 0.105, "dopants": {"Rb": {"effective_coordination_number": 5.94, "oxygen_bond_angstrom": 3.033, "share_of_its_oxygens_on_Si": 0.46, "share_of_its_oxygens_on_Hf": 0.46}, "Y": {"effective_coordination_number": 4.57, "oxygen_bond_angstrom": 2.205, "share_of_its_oxygens_on_Si": 0.65, "share_of_its_oxygens_on_Hf": 0.3}}, "Si_O_Si_bridges": 42, "oxygens_on_one_Si": 12, "O_O_bonds": 0}, "structure_from_the_learned_potentials": {"cell_angstrom": [10.5, 10.5, 29.0], "elements": "O Si O Si O O O Si O O Si Si O O Si Si O Si O Si O O O O O O Si O O Si Si O Si O O O O O O O O O Si O Si Si Si Si O O O O O O O O Si Si O O O O Si Si O O Si O O O O Si O O Hf O Hf O O O O O O O Hf Hf O Hf O O O O O O O O O O O Hf O Hf O O O Hf Hf O Hf O Hf O O O O Hf O O O O O Hf Hf Hf O Hf O Hf O O O O O Hf Hf O Hf Hf Hf O Hf O Hf O Y Rb O O O O Y O Y Y Y O Rb Y O O O O", "tags": "100110101110011100010110001110011100100000011001011110001000101100111110121121111111111222122111222222212111222122212121222111112221211222211122111111111111111111", "positions_angstrom": [[4.369, 3.046, 11.476], [8.084, 5.656, 6.464], [2.458, 1.23, 7.661], [1.85, 2.389, 14.0], [4.088, 6.202, 9.836], [4.621, 7.228, 5.37], [2.33, 2.682, 9.769], [8.967, 0.831, 7.049], [3.409, 6.804, 12.42], [6.202, 8.328, 10.463], [2.772, 3.152, 11.256], [7.81, 8.662, 6.666], [7.625, 8.585, 8.299], [8.691, 6.577, 10.718], [2.972, 6.173, 11.014], [6.787, 9.373, 9.404], [8.011, 5.58, 8.093], [2.859, 3.557, 5.632], [8.404, 7.239, 6.138], [8.422, 6.127, 12.282], [5.014, 1.647, 7.107], [7.887, 8.95, 12.415], [2.984, 3.402, 14.5], [6.356, 9.006, 6.034], [0.539, 3.223, 7.829], [4.599, 8.04, 7.833], [5.768, 2.325, 11.098], [9.17, 4.252, 9.839], [6.83, 6.576, 12.474], [5.016, 5.669, 5.784], [3.93, 6.607, 8.259], [3.653, 10.338, 11.339], [1.186, 7.436, 8.959], [2.363, 4.718, 11.283], [9.648, 1.973, 6.1], [4.716, 5.544, 7.361], [10.261, 10.208, 11.094], [10.43, 6.488, 8.817], [6.643, 5.344, 5.7], [5.637, 10.237, 8.623], [2.336, 6.854, 8.017], [2.965, 3.714, 7.243], [6.07, 1.26, 8.254], [7.031, 3.276, 11.435], [2.324, 7.275, 13.589], [10.417, 3.417, 6.31], [4.815, 8.59, 6.304], [6.564, 8.173, 12.045], [9.85, 0.458, 8.343], [7.828, 10.456, 10.021], [5.342, 8.891, 12.83], [1.931, 2.306, 12.34], [1.779, 7.198, 10.522], [3.967, 4.629, 5.037], [7.546, 1.38, 7.607], [0.984, 8.976, 8.908], [4.752, 10.418, 12.499], [3.644, 0.997, 6.518], [3.87, 9.921, 6.088], [9.304, 4.615, 6.08], [5.833, 2.224, 9.494], [1.226, 3.705, 5.328], [9.062, 5.781, 9.33], [8.612, 3.428, 11.107], [8.76, 9.914, 6.261], [3.258, 1.998, 5.272], [9.355, 0.511, 9.999], [0.327, 2.858, 14.455], [9.25, 1.98, 10.778], [8.915, 4.504, 12.393], [5.928, 0.944, 11.92], [2.073, 2.758, 8.195], [1.836, 0.929, 14.705], [3.192, 9.27, 22.142], [8.428, 3.746, 18.1], [4.957, 7.994, 20.292], [1.44, 8.156, 22.427], [1.422, 0.206, 19.897], [6.891, 10.429, 18.274], [10.238, 2.495, 18.037], [10.195, 7.948, 18.367], [1.206, 4.726, 16.653], [4.748, 4.921, 16.829], [3.198, 0.098, 18.122], [3.2, 1.389, 19.733], [3.221, 6.836, 19.858], [4.94, 0.237, 19.916], [10.191, 0.243, 23.53], [8.439, 4.34, 23.956], [4.938, 4.34, 23.963], [6.714, 7.926, 18.312], [8.442, 1.534, 23.905], [1.442, 9.594, 23.954], [5.006, 2.699, 20.267], [7.034, 5.042, 18.813], [1.318, 2.694, 20.259], [10.19, 9.27, 22.141], [8.439, 9.592, 23.956], [4.94, 6.783, 23.906], [3.192, 5.49, 23.532], [10.187, 1.493, 21.945], [3.192, 0.239, 23.533], [1.437, 6.784, 23.899], [9.836, 4.932, 18.993], [1.436, 1.536, 23.902], [10.149, 1.282, 19.812], [10.368, 6.644, 19.831], [8.622, 4.262, 16.253], [6.69, 0.241, 23.532], [3.193, 4.02, 22.141], [8.438, 2.905, 22.43], [8.452, 2.604, 20.159], [6.686, 4.021, 22.143], [3.192, 1.493, 21.95], [4.941, 9.591, 23.959], [1.236, 3.904, 18.46], [6.685, 6.744, 21.95], [9.224, 10.356, 14.861], [6.688, 9.272, 22.14], [9.96, 10.46, 18.18], [10.19, 6.742, 21.946], [8.439, 8.156, 22.43], [6.689, 5.489, 23.534], [1.461, 9.292, 18.391], [8.439, 7.614, 20.263], [8.439, 9.187, 18.768], [4.726, 5.504, 19.725], [4.99, 9.366, 18.325], [1.443, 4.342, 23.956], [3.191, 6.744, 21.948], [4.944, 1.534, 23.908], [6.643, 2.586, 18.114], [8.442, 6.781, 23.9], [5.109, 3.953, 18.462], [6.526, 6.661, 19.83], [10.191, 4.018, 22.141], [4.94, 8.153, 22.431], [1.442, 2.904, 22.429], [10.191, 5.49, 23.529], [1.458, 7.964, 20.314], [6.708, 1.305, 19.801], [8.469, 10.498, 20.267], [4.939, 2.903, 22.433], [6.689, 1.495, 21.948], [3.016, 5.202, 15.579], [6.633, 1.206, 15.204], [4.315, 0.451, 13.923], [1.29, 9.572, 16.476], [3.258, 7.534, 14.895], [1.432, 6.002, 14.048], [10.152, 4.855, 14.779], [1.516, 8.593, 13.054], [9.742, 9.114, 13.26], [3.229, 9.759, 15.369], [0.066, 0.883, 16.019], [9.27, 6.757, 13.506], [6.32, 7.08, 15.475], [1.802, 9.526, 10.879], [1.71, 5.543, 19.539], [3.153, 3.022, 18.39], [5.074, 9.469, 16.421], [3.188, 8.022, 18.261]]}, "structure_after_r2SCAN": {"cell_angstrom": [10.5, 10.5, 29.0], "elements": "O Si O Si O O O Si O O Si Si O O Si Si O Si O Si O O O O O O Si O O Si Si O Si O O O O O O O O O Si O Si Si Si Si O O O O O O O O Si Si O O O O Si Si O O Si O O O O Si O O Hf O Hf O O O O O O O Hf Hf O Hf O O O O O O O O O O O Hf O Hf O O O Hf Hf O Hf O Hf O O O O Hf O O O O O Hf Hf Hf O Hf O Hf O O O O O Hf Hf O Hf Hf Hf O Hf O Hf O Y Rb O O O O Y O Y Y Y O Rb Y O O O O", "tags": "100110101110011100010110001110011100100000011001011110001000101100111110121121111111111222122111222222212111222122212121222111112221211222211122111111111111111111", "positions_angstrom": [[4.389, 3.127, 11.439], [8.084, 5.656, 6.464], [2.458, 1.23, 7.661], [1.866, 2.634, 13.955], [4.119, 6.237, 9.833], [4.621, 7.228, 5.37], [2.335, 2.725, 9.765], [8.967, 0.831, 7.049], [3.487, 6.964, 12.369], [6.21, 8.376, 10.483], [2.796, 3.246, 11.228], [7.81, 8.662, 6.666], [7.625, 8.585, 8.299], [8.644, 6.635, 10.673], [3.007, 6.263, 11.009], [6.799, 9.391, 9.398], [8.011, 5.58, 8.093], [2.859, 3.557, 5.632], [8.404, 7.239, 6.138], [8.43, 6.229, 12.249], [5.014, 1.647, 7.107], [7.914, 9.058, 12.412], [3.014, 3.646, 14.413], [6.356, 9.006, 6.034], [0.539, 3.223, 7.829], [4.599, 8.04, 7.833], [5.791, 2.418, 11.061], [9.225, 4.3, 9.848], [6.854, 6.692, 12.508], [5.016, 5.669, 5.784], [3.93, 6.607, 8.259], [3.739, 10.416, 11.216], [1.187, 7.438, 8.96], [2.4, 4.811, 11.284], [9.648, 1.973, 6.1], [4.716, 5.544, 7.361], [10.293, 10.299, 11.069], [10.43, 6.488, 8.817], [6.643, 5.344, 5.7], [5.637, 10.237, 8.623], [2.336, 6.854, 8.017], [2.965, 3.714, 7.243], [6.07, 1.26, 8.254], [7.025, 3.409, 11.388], [2.404, 7.521, 13.498], [10.417, 3.417, 6.31], [4.815, 8.59, 6.304], [6.585, 8.28, 12.061], [9.85, 0.458, 8.343], [7.836, 10.478, 10.011], [5.382, 9.037, 12.837], [1.931, 2.438, 12.317], [1.791, 7.25, 10.52], [3.967, 4.629, 5.037], [7.546, 1.38, 7.607], [0.984, 8.976, 8.908], [4.78, 10.539, 12.423], [3.644, 0.997, 6.518], [3.87, 9.921, 6.088], [9.304, 4.615, 6.08], [5.852, 2.26, 9.468], [1.226, 3.705, 5.328], [9.056, 5.812, 9.319], [8.617, 3.507, 11.105], [8.76, 9.914, 6.261], [3.258, 1.998, 5.272], [9.345, 0.568, 9.987], [0.354, 3.132, 14.419], [9.203, 2.032, 10.781], [8.904, 4.606, 12.384], [5.99, 1.052, 11.9], [2.073, 2.758, 8.195], [1.86, 1.201, 14.694], [3.243, 9.847, 22.048], [8.482, 4.287, 18.024], [5.007, 8.56, 20.2], [1.491, 8.733, 22.334], [1.463, 0.779, 19.842], [6.933, 10.974, 18.193], [10.27, 3.033, 17.975], [10.221, 8.475, 18.289], [1.289, 5.132, 16.534], [4.853, 5.356, 16.688], [3.224, 0.639, 18.065], [3.242, 1.956, 19.643], [3.268, 7.384, 19.767], [4.986, 0.813, 19.835], [10.242, 0.82, 23.436], [8.49, 4.918, 23.862], [4.989, 4.917, 23.87], [6.768, 8.464, 18.225], [8.493, 2.112, 23.811], [1.493, 10.172, 23.86], [5.069, 3.27, 20.184], [7.088, 5.589, 18.742], [1.368, 3.266, 20.175], [10.24, 9.847, 22.047], [8.49, 10.169, 23.862], [4.991, 7.36, 23.813], [3.242, 6.067, 23.438], [10.238, 2.07, 21.852], [3.243, 0.816, 23.439], [1.488, 7.361, 23.805], [9.894, 5.481, 18.899], [1.487, 2.113, 23.809], [10.196, 1.841, 19.73], [10.414, 7.189, 19.738], [8.652, 4.771, 16.178], [6.741, 0.818, 23.439], [3.244, 4.598, 22.048], [8.489, 3.482, 22.336], [8.498, 3.171, 20.087], [6.737, 4.598, 22.049], [3.243, 2.07, 21.856], [4.992, 10.168, 23.866], [1.273, 4.444, 18.376], [6.736, 7.321, 21.857], [9.262, 10.578, 14.78], [6.739, 9.849, 22.046], [10.023, 10.99, 18.111], [10.241, 7.32, 21.852], [8.49, 8.733, 22.336], [6.74, 6.066, 23.44], [1.515, 9.825, 18.356], [8.482, 8.183, 20.18], [8.484, 9.734, 18.688], [4.771, 6.081, 19.575], [5.034, 9.911, 18.264], [1.494, 4.919, 23.862], [3.242, 7.321, 21.855], [4.994, 2.111, 23.815], [6.709, 3.122, 18.034], [8.492, 7.358, 23.806], [5.182, 4.494, 18.373], [6.577, 7.216, 19.736], [10.242, 4.596, 22.047], [4.991, 8.73, 22.338], [1.493, 3.482, 22.335], [10.242, 6.067, 23.436], [1.503, 8.529, 20.219], [6.758, 1.863, 19.715], [8.515, 11.057, 20.18], [4.99, 3.48, 22.339], [6.74, 2.072, 21.855], [3.116, 5.478, 15.434], [6.623, 1.469, 15.047], [4.269, 0.632, 13.796], [1.305, 9.936, 16.442], [3.308, 7.811, 14.816], [1.503, 6.258, 13.941], [10.226, 5.172, 14.712], [1.587, 8.82, 12.955], [9.787, 9.3, 13.196], [3.232, 10.024, 15.311], [0.047, 1.205, 15.911], [9.335, 6.907, 13.405], [6.425, 7.493, 15.455], [1.849, 9.651, 10.776], [1.758, 6.124, 19.392], [3.213, 3.58, 18.318], [5.101, 9.932, 16.362], [3.248, 8.568, 18.183]]}, "run_times": ["melt and quench of 2 cells with the learned potential PET-MAD, 64 runs (162 atoms): 2,376 to 4,956 s each on 4 vCPUs (AMD EPYC, Intel Xeon).", "r²SCAN relaxation, 126 runs (162 atoms): 130 to 880 s each on 16 vCPUs (AMD EPYC, Intel Xeon).", "HSE06 single point, 4 runs (162 atoms): 788 to 1,684 s each on 16 vCPUs (Intel Xeon)."]}